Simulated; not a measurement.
{"material": "amorphous Al₈₄Hf₁₆ oxide", "family": "amorphous high-κ oxides", "design": {"base": "Al", "second": "Hf", "second_percent": 16, "third": null, "third_percent": 0, "fourth": null, "fourth_percent": 0, "nitrogen": 0}, "nominal_atomic_percent": {"Al": 32.56, "Hf": 6.2, "O": 61.24}, "method": "One cell of this glass, which learned potentials quenched from the melt and DFT then relaxed. One cell's values scatter about the glass's. Springs kept the hot anions from pairing. So fast a quench leaves more disorder than a real glass has, and the composition may really crystallise or unmix. VASP then calculated the cells in r²SCAN+rVV10 at one k-point, without spin. A cell counts as relaxed if no force is over 0.15 eV/Å. A learned potential proposes how the ions follow a strain or a field, and directions in which it slides are pinned. That can leave one cell's modulus a fifth too high. The moduli are Voigt's averages, an upper bound. Neighbours are counted within 1.32 times the cation's usual distance to its three nearest anions, and their means are over the cations. The mean bond length averages each kind of bond's median. The formation energy is from the elements' crystals and molecules, whose runs had their own cutoff and k-meshes, with no correction. The electrons' responses are plain r²SCAN's. The spectrum is of independent electrons on a finer mesh, with the empty bands raised by HSE06's shift. Tauc's line is fitted where α is 30,000 to 200,000 per cm, and no gap is given where it ends well below the cells' lowest transitions. The index is at 633 nm, from ε∞ in a finite field, with that spectrum's dispersion.", "check_against_measurements": {"summary": "Against measurements on dense films and bulk glasses of oxides and oxynitrides, this method's mean error, and its root-mean-square error in a change, were: density 1% low and 5% (45 cases); Young's modulus 18% low and 21% (29 cases); index 1% high and 3% (34 cases); dielectric constant κ 3% low and 37% (76 cases); Tauc gap 13% low and 23% (31 cases, and 1 with no value). Over amorphous materials of all sorts, they were 1% high and 2% for 50 bond lengths, and 1% high and 13% for 53 coordination numbers. No formation energy or thermal conductivity was compared.", "properties": {"density": {"bar": "met", "least_change_taken_as_resolved": "12%"}, "Young's modulus": {"bar": "missed, with an error in a change of 21% (23% among films), against a bar of 11% and 64% for predicting no change", "least_change_taken_as_resolved": "26%"}, "refractive index": {"bar": "missed, with an error in a change of 4.1% among films, against a bar of 3.5% and 19% for predicting no change", "least_change_taken_as_resolved": "7%"}, "dielectric constant κ": {"bar": "missed, with an error in a change of 37% (45% among films), against a bar of 15% and 90% for predicting no change", "least_change_taken_as_resolved": "57%"}, "Tauc gap": {"bar": "missed, with an error in a change of 23%, against a bar of 9% and 39% for predicting no change", "least_change_taken_as_resolved": "26%"}, "mean bond length": {"bar": "missed, with an error in a change of 2.7% among films, against a bar of 2% and 22% for predicting no change", "least_change_taken_as_resolved": "4%"}, "mean coordination number": {"bar": "missed, with an error in a change of 13% (15% among films), against a bar of 10% and 69% for predicting no change", "least_change_taken_as_resolved": "17%"}}}, "atoms_in_the_cell": {"Al": 32, "Hf": 6, "O": 60}, "density_g_per_cm3": 4.626, "youngs_modulus_gpa": 177.474, "mean_coordination": 5.053, "mean_bond_length_angstrom": 1.878, "formation_energy_ev_per_atom": -3.312, "bulk_modulus_gpa": 116.417, "shear_modulus_gpa": 71.222, "failures": [], "structure_from_the_learned_potential": {"cubic_cell_side_angstrom": 10.142, "positions_angstrom": {"Al": [[0.865, 6.38, 5.935], [0.829, 5.128, 3.239], [6.892, 3.773, 4.727], [6.499, 1.796, 9.681], [8.693, 6.325, 2.179], [6.228, 0.564, 2.352], [3.042, 3.645, 0.197], [3.715, 0.84, 8.792], [5.266, 3.466, 1.866], [4.591, 3.028, 7.41], [2.419, 1.155, 6.065], [6.11, 5.611, 6.682], [3.902, 9.598, 4.107], [3.108, 1.964, 3.175], [2.211, 8.553, 6.871], [3.813, 4.597, 5.113], [7.041, 9.754, 4.966], [1.354, 9.949, 3.017], [8.864, 6.649, 8.136], [0.185, 1.335, 7.626], [7.556, 1.476, 7.19], [1.129, 1.308, 0.696], [1.432, 3.716, 5.482], [3.156, 7.304, 2.1], [2.091, 9.125, 9.767], [5.839, 6.127, 3.583], [6.273, 7.658, 1.29], [8.864, 4.035, 7.033], [3.118, 5.486, 8.0], [4.941, 7.867, 5.698], [9.932, 9.49, 5.602], [8.405, 6.908, 4.861]], "Hf": [[6.33, 5.293, 9.643], [6.343, 9.012, 8.469], [9.28, 2.05, 3.286], [9.46, 3.6, 0.052], [0.965, 6.469, 0.329], [9.248, 9.314, 10.137]], "O": [[10.11, 0.234, 4.054], [7.435, 3.604, 10.041], [5.313, 0.364, 9.345], [5.597, 8.85, 4.384], [6.12, 1.99, 1.303], [7.168, 5.562, 5.196], [1.311, 3.021, 0.147], [3.12, 9.212, 8.311], [7.902, 2.944, 6.002], [1.984, 5.389, 4.754], [0.987, 8.124, 5.499], [9.872, 4.986, 1.594], [3.849, 1.403, 7.009], [6.865, 9.308, 1.428], [3.063, 3.084, 4.568], [8.162, 8.106, 8.814], [1.179, 2.306, 6.48], [2.199, 6.757, 7.213], [9.513, 7.55, 1.199], [3.862, 2.712, 9.07], [5.42, 3.911, 5.92], [9.044, 0.598, 6.647], [6.256, 2.468, 8.018], [9.37, 1.939, 1.3], [0.614, 8.165, 9.204], [2.654, 7.726, 0.501], [9.671, 6.232, 3.802], [7.347, 6.996, 3.246], [9.759, 5.516, 9.168], [3.09, 4.2, 6.778], [0.663, 9.698, 1.321], [7.366, 0.819, 3.713], [1.267, 10.106, 6.801], [7.298, 6.155, 1.021], [2.574, 0.616, 4.427], [4.678, 6.245, 5.025], [2.684, 0.595, 0.089], [6.538, 0.057, 6.626], [0.301, 0.636, 9.266], [9.297, 2.796, 8.227], [4.888, 4.57, 0.556], [5.519, 4.366, 3.399], [2.738, 8.722, 3.044], [8.378, 8.663, 5.084], [0.206, 4.693, 6.375], [7.734, 0.525, 9.109], [7.589, 5.289, 7.787], [4.598, 0.777, 3.084], [9.281, 6.833, 6.491], [7.902, 3.43, 3.355], [1.982, 5.984, 2.162], [4.934, 5.315, 8.045], [1.584, 1.49, 2.421], [3.561, 8.838, 5.753], [3.554, 3.062, 1.857], [0.476, 3.479, 3.908], [6.04, 7.472, 6.953], [5.738, 7.476, 9.721], [4.897, 7.029, 2.317], [2.466, 5.204, 9.583]]}}, "structure_relaxed_by_dft": {"cubic_cell_side_angstrom": 10.128, "positions_angstrom": {"Al": [[0.863, 6.368, 5.92], [0.838, 5.113, 3.228], [6.888, 3.772, 4.716], [6.498, 1.811, 9.672], [8.688, 6.302, 2.172], [6.232, 0.573, 2.342], [3.033, 3.641, 0.196], [3.709, 0.841, 8.786], [5.253, 3.472, 1.863], [4.588, 3.019, 7.396], [2.418, 1.138, 6.055], [6.097, 5.612, 6.668], [3.901, 9.586, 4.095], [3.093, 1.961, 3.168], [2.202, 8.535, 6.867], [3.819, 4.586, 5.098], [7.029, 9.752, 4.968], [1.349, 9.924, 3.012], [8.858, 6.648, 8.132], [0.185, 1.326, 7.619], [7.545, 1.48, 7.185], [1.115, 1.306, 0.696], [1.447, 3.709, 5.485], [3.165, 7.29, 2.087], [2.066, 9.12, 9.755], [5.837, 6.124, 3.598], [6.309, 7.637, 1.321], [8.856, 4.032, 7.027], [3.107, 5.474, 7.985], [4.933, 7.871, 5.708], [9.914, 9.474, 5.598], [8.397, 6.906, 4.847]], "Hf": [[6.313, 5.291, 9.618], [6.328, 9.001, 8.478], [9.272, 2.045, 3.285], [9.445, 3.593, 0.047], [0.969, 6.459, 0.322], [9.215, 9.303, 0.02]], "O": [[10.093, 0.236, 4.053], [7.419, 3.587, 10.02], [5.307, 0.374, 9.346], [5.591, 8.842, 4.382], [6.111, 1.999, 1.305], [7.147, 5.573, 5.169], [1.303, 3.016, 0.142], [3.115, 9.198, 8.304], [7.899, 2.943, 5.984], [1.986, 5.38, 4.744], [0.982, 8.109, 5.481], [9.88, 4.975, 1.589], [3.842, 1.397, 7.0], [6.893, 9.305, 1.42], [3.062, 3.073, 4.563], [8.152, 8.098, 8.811], [1.184, 2.296, 6.479], [2.189, 6.745, 7.201], [9.494, 7.535, 1.197], [3.855, 2.712, 9.053], [5.419, 3.907, 5.913], [9.027, 0.596, 6.634], [6.247, 2.47, 8.003], [9.351, 1.919, 1.293], [0.605, 8.14, 9.182], [2.644, 7.722, 0.498], [9.659, 6.217, 3.79], [7.336, 7.002, 3.216], [9.737, 5.497, 9.155], [3.086, 4.193, 6.761], [0.67, 9.672, 1.315], [7.355, 0.834, 3.717], [1.258, 10.083, 6.791], [7.308, 6.119, 1.009], [2.566, 0.612, 4.413], [4.678, 6.24, 5.049], [2.673, 0.601, 0.091], [6.521, 0.061, 6.624], [0.304, 0.621, 9.253], [9.275, 2.78, 8.212], [4.871, 4.567, 0.547], [5.496, 4.367, 3.401], [2.742, 8.71, 3.031], [8.36, 8.654, 5.075], [0.216, 4.682, 6.373], [7.724, 0.529, 9.103], [7.578, 5.279, 7.765], [4.596, 0.779, 3.073], [9.264, 6.816, 6.476], [7.896, 3.442, 3.336], [1.993, 5.97, 2.158], [4.918, 5.327, 8.028], [1.564, 1.49, 2.422], [3.55, 8.838, 5.747], [3.539, 3.058, 1.853], [0.476, 3.473, 3.912], [6.039, 7.471, 6.957], [5.745, 7.466, 9.735], [4.902, 7.017, 2.323], [2.452, 5.19, 9.565]]}}, "run_times": ["melt and quench on the learned potential PET-MAD-S 1.6, 6 runs (98 atoms): 6,262 to 6,915 s each on 4 vCPUs (AMD EPYC).", "r²SCAN+rVV10 relaxation in VASP, 6 runs (98 atoms): 182 to 388 s each on 16 vCPUs (AMD EPYC, Intel Xeon).", "r²SCAN response to a field in VASP, 4 runs (98 atoms): 482 to 893 s each on 16 vCPUs (AMD EPYC).", "r²SCAN+rVV10 force constants in VASP, 4 runs (98 atoms): 388 to 671 s each on 16 vCPUs (AMD EPYC, Intel Xeon).", "r²SCAN+rVV10 elastic constants in VASP, 6 runs (98 atoms): 420 to 745 s each on 16 vCPUs (AMD EPYC, Intel Xeon).", "HSE06 levels in VASP, 4 runs (98 atoms): 98 to 168 s each on 16 vCPUs (AMD EPYC, Intel Xeon).", "r²SCAN optical spectrum in VASP, 4 runs (98 atoms): 250 to 460 s each on 16 vCPUs (AMD EPYC)."]}